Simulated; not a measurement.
{"material": "amorphous SiO₂/largely crystalline HfO₂ with an oxide layer of 75% Mg and 25% Sr", "family": "dipole layers between amorphous silica and largely crystalline hafnia", "design": {"dopant": "Sr", "codopant": "Mg", "share": 75}, "added_cations_1e14_per_cm2": {"Mg": 5.44, "Sr": 1.81}, "method": "Learned potentials made this structure. NEP89 quenched the two films, and PET-MAD relaxed them, and then, with every mass set to 25 u, melted the middle of the stack at 5000 K, held it at 3200 K for 4.5 ps, cooled it to 1400 K in 9 ps and then to 100 K, and relaxed it. r²SCAN at 500 eV (PAW, Γ point, dipole correction) then relaxed it for up to 12 steps, towards 0.12 eV/Å. Atoms tagged 0 stayed where the potentials put them, and those tagged 2 moved as one body. The undoped stacks' and crystalline oxides' values were calculated beforehand in the DFT code, with the same PAW files. A threshold shift is the vacuum step of a blank, which is the same stack with a layer of HfO₂, less this stack's.", "check_against_measurements": "This method missed its check: for six elements, differences between mean shifts were 0.32 V off, where 0.25 was allowed and predicting no change gives 0.44. That supports a large change's direction, and not its size. The other quantities are unchecked. Measured with Sr alone, in other stacks: the most negative of five caps of unknown dose (Kirsch et al., Applied Physics Letters, 2008), whose shifts were 0.25 to 0.6 V in size (Sivasubramani et al., VLSI Symposium 2007).", "limits": "There is no silicon channel, gate metal or fixed charge, and the layer was put at the interface by hand. The potentials have no explicit long-range electrostatics. PET-MAD's energies favour large dipoles more than r²SCAN's do, so it probably exaggerates differences between layers. The slab's free faces can set its gap. The melt's height is fixed by an assumed volume for each oxide, which the added thickness mostly repeats.", "note": "This is one small glass. Its step scatters from glass to glass by 0.6 to 1.2 V, depending on the layer, so only the mean of many is a prediction. A state's shares are as the DFT code divides it among the atoms, and another division would give other shares.", "zero_of_the_shifts": "The blank only adds HfO₂ to HfO₂, which should shift nothing, yet its vacuum step lies 0.26 ± 0.05 V from that of the stack with no layer, for an unknown cause. So the zero of these shifts is unsure by about that much, and those from the blank were mostly more negative than the measured ones.", "threshold_shift_of_all_cells_V": {"mean": -0.595, "standard_error": 0.08, "cells": 128, "mean_from_the_stack_with_no_layer": -0.33}, "r2SCAN": {"vacuum_step_hafnia_less_silica_eV": -0.973, "slab_gap_eV": 4.065, "highest_filled_state_shares": {"O": 0.96, "Si": 0.03, "Hf": 0.0, "Mg": 0.01, "Sr": 0.0}, "lowest_empty_state_shares": {"O": 0.42, "Si": 0.0, "Hf": 0.57, "Mg": 0.0, "Sr": 0.0}, "threshold_shift_V": -0.455, "largest_force_left_eV_per_angstrom": 0.324, "dopants": {"Mg": {"effective_coordination_number": 3.92, "oxygen_bond_angstrom": 1.994, "share_of_its_oxygens_on_Si": 0.57, "share_of_its_oxygens_on_Hf": 0.78}, "Sr": {"effective_coordination_number": 6.16, "oxygen_bond_angstrom": 2.582, "share_of_its_oxygens_on_Si": 0.31, "share_of_its_oxygens_on_Hf": 0.77}}, "Si_O_Si_bridges": 39, "oxygens_on_one_Si": 18, "O_O_bonds": 0}, "structure_from_the_learned_potentials": {"cell_angstrom": [10.5, 10.5, 28.0], "elements": "O Si Si Si O O O Si O O O Si Si O Si O Si Si Si O Si O O Si O O O Si Si O O O O O Si O O Si O O Si O O O O Si O O Si O O O O Si O Si O O O Si Si O O Si O O O O O O O O O O O O O O O Hf O O O Hf O O O Hf O O Hf O Hf O O O O Hf O O O Hf O O Hf O O Hf Hf Hf O O O Hf O Hf O O O O O Hf Hf Hf Hf O O O Hf Hf O O Hf O O O Hf Hf Hf O Hf O O O Mg O O Mg Sr Sr O O Mg Mg O O Mg O O Mg", "tags": "0011110000011011100100011010011000111010011111001101010011111000110111101221211111121212122121112112222112212112212122121212211112221222112122211111111111111111", "positions_angstrom": [[3.377, 3.662, 5.724], [4.443, 4.417, 6.708], [7.008, 6.363, 8.928], [5.642, 4.676, 14.608], [1.143, 5.979, 11.696], [1.917, 6.72, 14.099], [4.053, 10.207, 8.173], [3.452, 9.07, 7.17], [10.32, 10.194, 5.538], [0.429, 7.787, 6.821], [9.6, 4.135, 7.036], [4.804, 10.001, 14.26], [5.148, 0.666, 8.953], [0.727, 4.237, 5.081], [2.357, 6.288, 17.794], [4.156, 1.759, 9.601], [0.63, 7.489, 11.27], [1.226, 7.245, 8.17], [0.24, 4.218, 8.154], [5.24, 4.089, 13.178], [5.361, 7.169, 6.653], [0.87, 9.965, 7.993], [9.397, 2.346, 5.047], [8.295, 6.559, 11.428], [0.711, 1.119, 9.931], [4.699, 8.564, 6.266], [7.927, 2.388, 10.342], [9.644, 3.925, 5.449], [10.428, 0.563, 8.668], [1.214, 8.718, 12.085], [8.887, 0.203, 9.217], [4.219, 6.012, 6.586], [7.773, 5.666, 7.68], [6.551, 6.678, 5.661], [1.122, 2.264, 10.984], [4.928, 6.076, 15.088], [9.984, 3.792, 9.481], [0.819, 9.331, 6.493], [5.253, 3.689, 15.798], [2.749, 7.837, 8.008], [1.814, 3.294, 5.927], [8.137, 7.103, 9.87], [10.218, 2.873, 11.73], [6.288, 9.372, 18.521], [3.065, 4.812, 17.393], [1.424, 5.452, 13.236], [6.019, 4.172, 6.316], [0.948, 5.666, 8.266], [7.5, 1.024, 9.487], [6.473, 1.365, 8.194], [9.992, 1.498, 7.415], [9.61, 7.372, 11.935], [1.41, 1.772, 5.517], [3.648, 3.292, 9.626], [2.364, 9.515, 6.042], [7.235, 5.285, 6.171], [2.625, 4.335, 13.014], [2.071, 3.249, 10.125], [0.711, 7.715, 9.66], [9.026, 3.528, 10.751], [4.029, 4.715, 12.294], [4.112, 3.984, 8.233], [5.928, 7.349, 8.181], [10.37, 1.303, 5.833], [4.138, 6.334, 12.277], [8.537, 4.906, 11.407], [1.483, 3.366, 7.525], [6.232, 0.105, 10.124], [3.82, 9.488, 13.091], [6.144, 5.591, 9.991], [4.275, 4.066, 10.864], [8.346, 4.826, 5.054], [9.031, 6.503, 15.99], [3.441, 5.29, 21.135], [10.439, 0.039, 21.132], [8.58, 3.182, 19.03], [6.939, 7.817, 20.945], [10.175, 4.298, 17.208], [0.312, 4.578, 14.102], [7.112, 4.394, 19.203], [5.634, 6.224, 19.239], [3.367, 1.824, 17.284], [1.499, 1.095, 19.385], [10.44, 3.816, 22.521], [5.397, 8.544, 14.693], [8.688, 2.522, 22.892], [9.616, 8.484, 18.076], [1.69, 1.153, 21.415], [1.201, 6.426, 16.659], [5.189, 7.775, 22.901], [3.441, 3.815, 22.518], [5.206, 3.859, 18.638], [5.192, 1.152, 21.415], [8.484, 6.132, 19.231], [1.599, 3.71, 19.084], [9.319, 0.591, 13.557], [3.438, 2.564, 20.932], [0.149, 2.055, 13.898], [8.089, 9.107, 15.116], [1.694, 4.962, 22.952], [3.44, 0.037, 21.129], [8.69, 6.408, 21.432], [1.689, 2.522, 22.886], [7.204, 5.215, 14.566], [9.996, 6.588, 17.847], [8.69, 10.219, 22.949], [10.441, 5.292, 21.14], [0.115, 10.12, 18.687], [10.439, 9.072, 22.528], [6.901, 0.635, 18.603], [3.684, 7.183, 17.62], [5.19, 2.521, 22.887], [10.432, 2.567, 20.934], [8.636, 4.435, 15.854], [5.19, 4.961, 22.951], [1.949, 0.731, 16.255], [10.431, 7.819, 20.946], [8.687, 7.776, 22.907], [1.354, 2.533, 15.448], [6.939, 2.565, 20.932], [1.178, 0.126, 14.503], [8.689, 1.155, 21.418], [7.838, 0.588, 14.87], [5.192, 6.404, 21.429], [6.941, 3.814, 22.52], [8.839, 0.631, 19.3], [7.216, 4.651, 17.218], [5.119, 1.231, 19.325], [7.006, 7.379, 15.138], [3.44, 9.07, 22.524], [6.942, 5.29, 21.137], [1.691, 10.217, 22.946], [10.479, 2.712, 18.715], [5.189, 10.217, 22.947], [1.687, 7.776, 22.899], [8.692, 4.963, 22.953], [5.092, 5.612, 17.317], [3.41, 2.973, 18.853], [6.94, 9.07, 22.527], [0.028, 1.128, 17.316], [1.69, 6.405, 21.429], [6.941, 0.037, 21.132], [3.438, 7.815, 20.944], [1.714, 9.639, 17.515], [2.107, 10.243, 12.745], [3.926, 0.24, 15.433], [8.864, 2.593, 15.009], [3.775, 7.405, 13.912], [3.84, 9.332, 18.809], [10.429, 8.429, 14.328], [6.479, 7.147, 16.954], [7.118, 7.033, 12.423], [5.006, 1.801, 16.122], [5.59, 6.893, 11.25], [6.04, 0.565, 14.022], [6.848, 1.14, 16.673], [7.023, 7.639, 18.849], [1.68, 1.606, 12.338], [1.439, 6.525, 19.121], [1.336, 4.443, 15.97]]}, "structure_after_r2SCAN": {"cell_angstrom": [10.5, 10.5, 28.0], "elements": "O Si Si Si O O O Si O O O Si Si O Si O Si Si Si O Si O O Si O O O Si Si O O O O O Si O O Si O O Si O O O O Si O O Si O O O O Si O Si O O O Si Si O O Si O O O O O O O O O O O O O O O Hf O O O Hf O O O Hf O O Hf O Hf O O O O Hf O O O Hf O O Hf O O Hf Hf Hf O O O Hf O Hf O O O O O Hf Hf Hf Hf O O O Hf Hf O O Hf O O O Hf Hf Hf O Hf O O O Mg O O Mg Sr Sr O O Mg Mg O O Mg O O Mg", "tags": "0011110000011011100100011010011000111010011111001101010011111000110111101221211111121212122121112112222112212112212122121212211112221222112122211111111111111111", "positions_angstrom": [[3.377, 3.662, 5.724], [4.443, 4.417, 6.708], [7.089, 6.468, 8.96], [6.39, 4.371, 14.32], [1.436, 5.806, 11.674], [2.302, 6.543, 14.044], [4.053, 10.207, 8.173], [3.452, 9.07, 7.17], [10.32, 10.194, 5.538], [0.429, 7.787, 6.821], [9.6, 4.135, 7.036], [5.437, 9.749, 13.803], [5.191, 0.634, 8.949], [0.727, 4.237, 5.081], [3.293, 5.811, 17.656], [4.225, 1.734, 9.617], [0.863, 7.315, 11.266], [1.226, 7.245, 8.17], [0.24, 4.218, 8.154], [5.801, 3.946, 12.9], [5.361, 7.169, 6.653], [0.87, 9.965, 7.993], [9.397, 2.346, 5.047], [8.454, 6.5, 11.352], [0.798, 1.124, 9.852], [4.699, 8.564, 6.266], [8.015, 2.308, 10.414], [9.644, 3.925, 5.449], [10.428, 0.563, 8.668], [1.593, 8.497, 12.032], [8.918, 0.166, 9.234], [4.219, 6.012, 6.586], [7.773, 5.666, 7.68], [6.551, 6.678, 5.661], [1.276, 2.201, 10.925], [5.613, 5.694, 14.94], [10.043, 3.704, 9.475], [0.819, 9.331, 6.493], [6.147, 3.301, 15.472], [2.749, 7.837, 8.008], [1.814, 3.294, 5.927], [8.405, 7.073, 9.785], [10.4, 2.756, 11.718], [7.189, 8.933, 18.281], [4.042, 4.354, 17.304], [1.851, 5.267, 13.175], [6.019, 4.172, 6.316], [0.948, 5.666, 8.266], [7.539, 0.99, 9.516], [6.52, 1.363, 8.224], [9.992, 1.498, 7.415], [9.851, 7.178, 11.911], [1.41, 1.772, 5.517], [3.748, 3.28, 9.631], [2.364, 9.515, 6.042], [7.235, 5.285, 6.171], [3.133, 4.229, 13.001], [2.194, 3.268, 10.146], [0.8, 7.666, 9.681], [9.16, 3.433, 10.792], [4.51, 4.675, 12.213], [4.112, 3.984, 8.233], [5.928, 7.349, 8.181], [10.37, 1.303, 5.833], [4.543, 6.265, 12.402], [8.642, 4.832, 11.378], [1.483, 3.366, 7.525], [6.272, 0.034, 10.107], [4.589, 9.333, 12.489], [6.289, 5.992, 10.245], [4.526, 4.097, 10.735], [8.346, 4.826, 5.054], [9.972, 6.158, 15.843], [4.338, 4.811, 20.902], [11.337, -0.44, 20.899], [9.472, 2.764, 18.873], [7.837, 7.338, 20.711], [10.933, 3.86, 16.982], [0.813, 4.3, 14.052], [8.002, 3.96, 18.956], [6.524, 5.771, 19.005], [4.234, 1.389, 17.06], [2.412, 0.606, 19.146], [11.338, 3.337, 22.287], [5.762, 8.274, 14.478], [9.586, 2.043, 22.659], [10.557, 8.057, 17.821], [2.587, 0.674, 21.181], [2.142, 5.88, 16.524], [6.087, 7.296, 22.667], [4.338, 3.335, 22.284], [6.144, 3.351, 18.394], [6.089, 0.672, 21.181], [9.376, 5.717, 19.007], [2.462, 3.235, 18.808], [10.065, 0.1, 13.508], [4.336, 2.084, 20.698], [0.781, 1.658, 13.841], [8.603, 8.781, 14.931], [2.591, 4.483, 22.718], [4.337, -0.443, 20.896], [9.588, 5.929, 21.198], [2.587, 2.043, 22.652], [7.924, 4.981, 14.295], [10.891, 6.137, 17.638], [9.588, 9.74, 22.715], [11.338, 4.813, 20.906], [1.01, 9.692, 18.449], [11.337, 8.592, 22.294], [7.758, 0.2, 18.374], [4.557, 6.763, 17.371], [6.088, 2.042, 22.653], [11.33, 2.088, 20.7], [9.481, 4.197, 15.52], [6.088, 4.482, 22.717], [2.774, 0.38, 16.016], [11.329, 7.34, 20.712], [9.585, 7.297, 22.673], [2.11, 2.188, 15.267], [7.836, 2.086, 20.699], [1.952, -0.189, 14.288], [9.587, 0.676, 21.184], [8.455, 0.258, 14.62], [6.09, 5.924, 21.195], [7.839, 3.335, 22.286], [9.727, 0.194, 19.042], [8.09, 4.306, 16.981], [5.976, 0.744, 19.096], [7.48, 7.164, 14.776], [4.338, 8.591, 22.29], [7.84, 4.811, 20.903], [2.589, 9.738, 22.712], [11.321, 2.272, 18.467], [6.086, 9.738, 22.713], [2.585, 7.296, 22.665], [9.589, 4.484, 22.719], [6.019, 5.169, 17.103], [4.307, 2.529, 18.64], [7.838, 8.59, 22.293], [0.874, 0.698, 17.071], [2.588, 5.926, 21.195], [7.838, -0.442, 20.899], [4.335, 7.336, 20.71], [2.589, 9.236, 17.2], [2.7, 9.987, 12.45], [4.615, 0.108, 14.912], [9.494, 2.24, 14.782], [4.207, 6.931, 14.221], [4.707, 8.894, 18.571], [11.006, 8.258, 14.356], [7.27, 6.768, 16.651], [7.399, 7.088, 12.454], [5.778, 1.47, 15.873], [5.69, 7.443, 11.472], [6.79, 0.15, 13.584], [7.561, 0.715, 16.443], [7.906, 7.184, 18.573], [2.002, 1.414, 12.128], [2.384, 6.078, 18.968], [2.091, 4.031, 15.807]]}, "run_times": ["melt and quench of 2 cells with the learned potential PET-MAD, 64 runs (160 atoms): 2,382 to 5,599 s each on 4 vCPUs (AMD EPYC, Intel Xeon).", "r²SCAN relaxation, 128 runs (160 atoms): 110 to 929 s each on 16 vCPUs (AMD EPYC, Intel Xeon).", "HSE06 single point, 4 runs (160 atoms): 426 to 671 s each on 16 vCPUs (AMD EPYC)."]}